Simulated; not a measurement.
{"material": "amorphous Fe₈₂Nb₁₈", "nominal_atomic_percent": {"Fe": 82.0, "Nb": 18.0}, "how_its_cells_were_made": "The learned potential PET-OMat-S 1.0 cooled 4 melts of about 100 atoms (starting temperature 1500 to 1700 K) at 13 to 41 K/ps, with its pressure corrected to DFT's, to 45% of their starting temperature, and then to 300 K in a few ps. VASP, in r²SCAN at one k-point, with collinear spin from a ferromagnetic start, then relaxed each glass's atoms and volume at 0 K. So fast a quench leaves more disorder than a real glass has, and the composition may really crystallise or unmix.", "cell": "Number 4 of 4. One cell's values scatter about the glass's.", "atoms_in_the_cell": {"Fe": 82, "Nb": 18}, "structure": {"method": "A learned potential's quench, relaxed in r²SCAN by VASP.", "cubic_cell_side_angstrom": 10.935, "positions_angstrom": {"Fe": [[2.46, 4.1, 5.72], [9.97, 3.51, 8.91], [5.32, 5.21, 9.53], [3.77, 0.92, 9.04], [5.38, 6.06, 3.38], [3.85, 9.47, 8.46], [0.81, 3.27, 3.89], [2.03, 10.1, 10.19], [0.65, 10.48, 5.2], [7.02, 9.59, 0.41], [4.96, 3.83, 2.54], [2.03, 5.96, 7.18], [7.86, 6.73, 3.9], [5.55, 1.71, 4.29], [10.13, 7.25, 10.06], [6.4, 1.19, 0.12], [5.86, 8.39, 3.99], [4.81, 4.2, 5.05], [3.28, 2.41, 4.13], [1.99, 8.5, 6.54], [7.75, 6.5, 10.73], [4.4, 8.03, 2.06], [0.18, 2.35, 1.52], [8.62, 3.64, 6.92], [7.24, 1.76, 6.23], [1.33, 1.84, 5.72], [1.4, 3.88, 10.81], [0.68, 8.54, 0.57], [2.9, 4.99, 3.5], [8.7, 0.63, 1.52], [6.17, 10.55, 9.23], [7.86, 10.67, 7.46], [5.45, 5.94, 0.9], [3.17, 5.45, 1.16], [9.03, 5.76, 8.45], [7.56, 5.08, 2.01], [6.94, 2.4, 2.17], [9.84, 5.19, 4.23], [6.25, 3.75, 0.4], [8.51, 2.59, 0.18], [9.6, 2.51, 5.04], [6.48, 10.46, 5.11], [6.41, 4.23, 7.08], [5.94, 6.43, 5.76], [1.8, 7.17, 2.38], [6.03, 8.84, 7.5], [2.46, 9.72, 1.74], [4.16, 4.78, 7.4], [0.16, 9.46, 2.83], [10.36, 9.52, 7.11], [0.15, 10.85, 0.98], [2.51, 3.15, 1.99], [3.92, 3.45, 10.78], [9.14, 10.76, 5.37], [0.68, 4.86, 2.2], [7.6, 4.23, 9.42], [8.38, 5.85, 6.1], [9.28, 3.24, 2.67], [7.95, 1.22, 3.87], [4.14, 7.16, 7.77], [1.84, 0.7, 3.16], [7.93, 1.92, 8.69], [8.58, 0.07, 10.05], [0.51, 5.38, 8.97], [4.24, 10.56, 3.48], [10.61, 9.78, 9.48], [1.08, 6.26, 0.24], [4.0, 2.35, 6.56], [9.25, 9.04, 0.63], [10.41, 8.14, 4.69], [3.56, 6.53, 5.31], [3.11, 7.82, 0.07], [10.38, 0.93, 3.43], [6.76, 6.5, 8.03], [6.97, 7.67, 1.85], [5.24, 0.3, 7.09], [6.34, 10.81, 2.43], [2.95, 5.57, 9.56], [4.47, 1.54, 1.9], [3.2, 0.13, 5.62], [4.41, 8.93, 5.84], [1.11, 6.19, 4.7]], "Nb": [[8.28, 8.56, 8.95], [4.49, 10.25, 0.31], [8.42, 9.45, 3.2], [1.57, 7.92, 8.98], [2.37, 1.33, 0.28], [2.42, 8.83, 4.17], [5.53, 7.88, 10.06], [2.12, 3.09, 8.39], [0.06, 4.23, 6.49], [9.88, 6.95, 2.1], [10.8, 1.53, 9.97], [10.08, 1.33, 7.28], [5.48, 2.57, 8.85], [10.55, 7.07, 6.97], [1.69, 0.05, 7.8], [9.79, 4.77, 0.16], [7.29, 3.99, 4.41], [7.97, 8.37, 5.97]]}}, "density": {"method": "The volume that VASP's r²SCAN gave after the learned potential's quench.", "known_error": "Against 31 measured amorphous metals it was 3% high on average, and its root-mean-square error in a change was 9%.", "g_per_cm3": 7.94}}